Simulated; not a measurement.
{"formula": "BaB2S6", "space_group": "Cmce", "property": "large polarons", "method": {"name": "r²SCAN, by Fröhlich's model and Feynman's solution of it, from the band masses, the Born charges and the vibrations at Γ", "program": "dft", "known_error": "In our tests on six simple semiconductors and halides, the electrons' coupling lay within 20% of the value that follows from measurements in five (listed by Devreese, arXiv:cond-mat/0004497) and was half of it in CuCl (whose measured phonon we took from memory), and holes, edges of d or f bands and compounds of Pb, Bi or Po weren't tested."}, "notes": ["Masses are in electron masses, at the polar phonons' energy from each band edge, and α is the Fröhlich coupling. The model leaves out short-range forces, which can trap a carrier whatever its α.", "Here k is in the reciprocal vectors of the cell that is given.", "The remaining notes are on the crystal's structure and ground state.", "The gap in r²SCAN is typically 20 to 30% too narrow, by our tests."], "caution": "Some of these results are doubtful; see the notes after them.", "structure": {"cell": {"a": 10.687, "b": 7.316, "c": 9.906}, "sites": [["Ba", "4a", 0, 0, 0], ["B", "8d", 0.3857, 0, 0], ["S", "8f", 0, 0.091, 0.3649], ["S", "16g", 0.2115, 0.1872, 0.5855]], "relaxed_in": "r²SCAN", "starting_structure": "a guess, made by putting other elements into another crystal's structure, and relaxing or resizing it with learned potentials"}, "values": {"electron_frohlich_coupling": null, "electron_polaron_binding_meV": null, "electron_polaron_mass_m_e": null, "hole_frohlich_coupling": null, "hole_polaron_binding_meV": null, "hole_polaron_mass_m_e": null, "mean_longitudinal_polar_phonon_meV": null}, "ground_state": {"method": "r²SCAN", "program": "dft", "energy_above_hull_meV_per_atom": 0, "magnetic_order": "none"}, "notes_on_the_results": {"notes": ["A polar vibration is so soft that the coupling depends on small errors in the forces. The lowest polar one lies at 25 cm⁻¹, and its kinetic energy is 54% S and 40% Ba. Adding (2.5 meV)² to the square of each vibration's energy changes the coupling by more than our limit of 8%.", "ε∞ is 4.80 and ε₀ is 10.1, and 1/ε∞ − 1/ε₀, as a mean over directions, is 0.110. The longitudinal polar modes that screen most lie between 6 and 82 meV. One mean stands for them only roughly. Of all this, only ε∞ counts as a value.", "Electrons, at Γ: the conductivity mass is 1.5, and α uses ⟨√m⟩² = 1.9. Summed over the polar modes, α is 4.59, and with a mean phonon of 16 meV the length √(ħ/2mω) is 11.1 Å. The polaron is bound by 80.7 meV, and its mass is 20. With the band's anisotropy, the coupling is taken to add to the polaron's mass as α = 6.91 would in a round band. By direction and band, the masses run from about 0.80 to 13 or more, so one mass stands for them only roughly. The polaron's mass is unsure, since at so strong a coupling it rises steeply with any error in α, and the carrier may trap itself. Another valley at a point near k = (0, 0.4, 0), 0.08 eV further from the gap, is left out. None of these numbers for the electrons counts as a value, since they rest on that soft vibration.", "Holes, at the zone-boundary point k = (1, 0, 0): the conductivity mass is 0.84, and α uses ⟨√m⟩² = 0.87. Summed over the polar modes, α is 3.21, and with a mean phonon of 16 meV the length √(ħ/2mω) is 16.6 Å. The polaron is bound by 53.3 meV, and its mass is 1.8. None of these numbers for the holes counts as a value, since they rest on that soft vibration."]}, "run_times": {"this_property": ["r²SCAN DFPT Γ-point phonons, permittivity and Born charges with their ground state (18 atoms, 48 k-points, further k-points of its own for the field's response): 25 s on 16 vCPUs (AMD EPYC).", "r²SCAN single point with band energies, 2 runs (18 atoms, 32 k-points, bands at 56 k-points): 14 to 15 s each on 16 vCPUs (Intel Xeon).", "r²SCAN single point with band energies, 3 runs (18 atoms, 32 k-points, bands at 7 k-points): 11 to 19 s each on 4 vCPUs (Intel Xeon), summing to 44 s.", "Together these used 17 vCPU-minutes."]}}